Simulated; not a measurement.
{"formula": "Sr3As2", "space_group": "P-3m1", "property": "spin–orbit splittings at the band edges", "method": {"name": "r²SCAN with spin–orbit coupling", "program": "dft", "known_error": "In our tests on 11 semiconductors with no atom heavier than tellurium, r²SCAN's split-off energies were typically 5% under the measured ones (in Carrier and Wei, arXiv:cond-mat/0403409), while its gaps are usually too narrow, and its spin splittings have had only one test against measurement (Sakano et al., arXiv:1205.3005)."}, "notes": ["The bands, and so the gap, were made self-consistent with spin–orbit coupling, with no atom moved.", "The crystal has an inversion, which with time reversal keeps every level twofold, so no band's spins are split."], "caution": "The crystal's structure or ground state is in some doubt; see the notes after the results.", "structure": {"cell": {"a": 5.211, "c": 6.88}, "sites": [["Sr", "1a", 0, 0, 0], ["Sr", "2d", "1/3", "2/3", 0.3175], ["As", "2d", "1/3", "2/3", 0.7819]], "relaxed_in": "r²SCAN+rVV10", "starting_structure": "a calculated one from the Alexandria database"}, "values": {"r²SCAN_gap_without_the_coupling_eV": 1.01, "r²SCAN_gap_with_the_coupling_eV": 1.01, "valence_top_at": "Γ", "conduction_bottom_at": "K", "valence_spin_splitting_meV": 0, "valence_spin_splitting_coefficient_α_eV_Å": 0, "conduction_spin_splitting_meV": 0, "conduction_spin_splitting_coefficient_α_eV_Å": 0}, "ground_state": {"method": "r²SCAN+rVV10", "program": "dft", "energy_above_hull_meV_per_atom": 26, "magnetic_order": "none"}, "notes_on_the_results": {"notes": ["Without the coupling, neither edge is a threefold level that lies clear of the other bands, so no split-off energy is given.", "The remaining notes are on the crystal's structure and ground state.", "The crystal lies 26 meV per atom above another structure of this formula, one built by analogy with a form of Sc₃As₂, in space group Pnma.", "At its size, the gap in r²SCAN+rVV10 is typically 20 to 40% too narrow, by our tests, and can be under half the real one."]}, "run_times": {"this_property": ["r²SCAN single point, 2 runs (5 atoms): 5 s (72 k-points) and 7 s (288 k-points) on 4 vCPUs (Intel Xeon).", "r²SCAN single point with band energies, 3 runs (5 atoms, 72 k-points): from 7 s (bands at 16 k-points) to 11 s (bands at 21 k-points) on 4 vCPUs (Intel Xeon), summing to 26 s.", "r²SCAN+SOC single point with band energies (5 atoms, 72 k-points, with a search for the band edges over many further k-points): 7 s on 16 vCPUs (Intel Xeon).", "Together these used 4.4 vCPU-minutes."]}}